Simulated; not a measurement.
{"formula": "K2B12F12", "space_group": "C2/c", "property": "orbital make-up of the electronic states", "method": {"name": "r²SCAN, with Löwdin's projections of the states", "program": "our DFT code", "known_error": "In our tests on 61 crystals, our DFT code and VASP agreed within 0.05 eV on a centre and 1 point on a share nine times in ten, but another choice of orbitals often changes a share by 10 to 60% of itself, and typically moves a centre by 0.1 eV, or by 0.3 for an early metal's d and 0.7 for a metal's p."}, "notes": ["Our DFT code projects the states on free atoms' orbitals, made orthogonal by Löwdin's method, and our own script averages over energy, so counts and shares are approximate.", "A shell's centre is the mean energy of the middle 80% of its filled states, over all its element's atoms, and its marks are the means around their 10% and 90% points. Its count includes its share of the bonds, so a formally empty shell has one too.", "What a shell has below the lowest energy that is counted, as in the 2s bands of N, O and F, is left out, so its count can be short.", "Energies are from the valence-band top, and states are counted down to −12 eV, or −17 for K 3p. A shell may have gaps between its marks, so its centre is a mean and needn't be a level. Weight in a distant band can pull a mark far out, and the centre too.", "The shares of the highest filled and the lowest empty state are means over any states that are degenerate with them. Those within 0.3 eV can differ, since a flatter band nearby can outweigh that state.", "The remaining notes are on the crystal's structure and ground state.", "The gap in r²SCAN is typically 20 to 30% too narrow, by our tests."], "caution": "Some of these results are doubtful; see the notes after them.", "values": {"filled_shells": {"K 3p": {"electrons_per_atom": 6.0, "centre_eV": -12.07, "lower_mark_eV": -12.3, "upper_mark_eV": -11.8}, "B 2p": {"electrons_per_atom": 1.8, "centre_eV": -4.77, "lower_mark_eV": -9.7, "upper_mark_eV": -0.1}, "F 2p": {"electrons_per_atom": 5.5, "centre_eV": -5.08, "lower_mark_eV": -7.4, "upper_mark_eV": -2.8}}, "shares_within_0.3_eV_of_the_valence_band_top_percent": {"B 2p": 62, "F 2p": 33, "the rest": 5}, "shares_within_0.3_eV_of_the_conduction_band_bottom_percent": {"B 2p": 28, "F 2p": 11, "the rest": 60}, "shares_of_the_highest_filled_state_percent": {"B 2p": 63, "F 2p": 34, "the rest": 3}, "shares_of_the_lowest_empty_state_percent": {"B 2p": 28, "F 2p": 10, "the rest": 63}}, "structure": {"cell": {"a": 8.239, "b": 14.244, "c": 11.358, "beta": 93.24}, "sites": [["K", "4a", 0, 0, 0], ["K", "4e", 0, 0.3319, 0.25], ["B", "8f", 0.0329, 0.3298, 0.901], ["B", "8f", 0.0707, 0.2285, 0.8131], ["B", "8f", 0.0709, 0.4307, 0.8124], ["B", "8f", 0.1326, 0.2669, 0.672], ["B", "8f", 0.1332, 0.3921, 0.6713], ["B", "8f", 0.1969, 0.3298, 0.8031], ["F", "8f", 0.0615, 0.3312, 0.0213], ["F", "8f", 0.1217, 0.1429, 0.8595], ["F", "8f", 0.135, 0.487, 0.3604], ["F", "8f", 0.1411, 0.1654, 0.1565], ["F", "8f", 0.2393, 0.2119, 0.6127], ["F", "8f", 0.2454, 0.4436, 0.6128]], "relaxed_in": "r²SCAN", "starting_structure": "a calculated one from the Materials Project"}, "ground_state": {"method": "r²SCAN", "program": "our DFT code", "energy_above_hull_meV_per_atom": 105, "magnetic_order": "none"}, "notes_on_the_results": {"notes": ["The highest energy at which K 3p holds most of the states is −11.75 eV, and the next band begins 1.05 eV above that.", "The rest of the states lies in shells that aren't named, such as most elements' outer s, or in no orbital, as between the atoms. At the conduction-band bottom it is so large that the named shells are a poor description. Most metals' empty p shells aren't projected on, so their neighbours' counts and shares take in part of that weight."]}, "run_times": {"this_property": ["Our DFT code, r²SCAN single point with density of states (52 atoms, 48 k-points, 320-point k-mesh for the density of states): 97 s on 16 vCPUs (AMD EPYC)."]}}